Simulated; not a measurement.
{"formula": "C19H16BrP", "space_group": "P2_1", "property": "orbital make-up of the electronic states", "method": {"name": "r²SCAN+rVV10, with Löwdin's projections of the states", "program": "our DFT code", "known_error": "In our tests on 61 crystals, our DFT code and VASP agreed within 0.05 eV on a centre and 1 point on a share nine times in ten, but another choice of orbitals often changes a share by 10 to 60% of itself, and typically moves a centre by 0.1 eV, or by 0.3 for an early metal's d and 0.7 for a metal's p."}, "notes": ["Our DFT code projects the states on free atoms' orbitals, made orthogonal by Löwdin's method, and our own script averages over energy, so counts and shares are approximate.", "A shell's centre is the mean energy of the middle 80% of its filled states, over all its element's atoms, and its marks are the means around their 10% and 90% points. Its count includes its share of the bonds, so a formally empty shell has one too.", "Energies are from the valence-band top, and states are counted down to −12 eV, or −17 for C 2p, P 3p and Br 4p. A shell may have gaps between its marks, so its centre is a mean and needn't be a level. Weight in a distant band can pull a mark far out, and the centre too.", "The shares of the highest filled and the lowest empty state are means over any states that are degenerate with them. Those within 0.3 eV can differ, since a flatter band nearby can outweigh that state.", "The rest of the states lies in shells that aren't named, such as most elements' outer s, or in no orbital, as between the atoms.", "These states are calculated without spin–orbit coupling, which would split Br 4p.", "The remaining notes are on the crystal's structure and ground state.", "In a crystal of molecules, the gap in r²SCAN+rVV10 was typically 35 to 45% narrower than by G₀W₀ in our tests."], "values": {"filled_shells": {"C 2p": {"electrons_per_atom": 3.1, "centre_eV": null, "lower_mark_eV": null, "upper_mark_eV": -1.7}, "H 1s": {"electrons_per_atom": 0.7, "centre_eV": -5.99, "lower_mark_eV": -10.3, "upper_mark_eV": -3.3}, "P 3p": {"electrons_per_atom": 3.1, "centre_eV": -3.36, "lower_mark_eV": null, "upper_mark_eV": -0.6}, "Br 4p": {"electrons_per_atom": 5.0, "centre_eV": -3.03, "lower_mark_eV": -6.2, "upper_mark_eV": -1.7}}, "shares_within_0.3_eV_of_the_valence_band_top_percent": {"C 2p": 77, "P 3p": 11, "Br 4p": 6, "H 1s": 4, "the rest": 2}, "shares_within_0.3_eV_of_the_conduction_band_bottom_percent": {"C 2p": 87, "H 1s": 4, "P 3p": 2, "Br 4p": 1, "the rest": 5}, "shares_of_the_highest_filled_state_percent": {"C 2p": 72, "P 3p": 15, "Br 4p": 7, "H 1s": 4, "the rest": 2}, "shares_of_the_lowest_empty_state_percent": {"C 2p": 87, "H 1s": 4, "P 3p": 3, "Br 4p": 1, "the rest": 5}}, "structure": {"cell": {"a": 10.057, "b": 6.897, "c": 10.754, "beta": 101.16}, "sites": [["C", "2a", 0.0056, 0, 0.323], ["C", "2a", 0.0268, 0.6931, 0.6606], ["C", "2a", 0.0715, 0.3211, 0.4], ["C", "2a", 0.1259, 0.2945, 0.0721], ["C", "2a", 0.1373, 0.9354, 0.3672], ["C", "2a", 0.1726, 0.4955, 0.1297], ["C", "2a", 0.1891, 0.1304, 0.8709], ["C", "2a", 0.1909, 0.2766, 0.9576], ["C", "2a", 0.2045, 0.2577, 0.4443], ["C", "2a", 0.2362, 0.0631, 0.4268], ["C", "2a", 0.2584, 0.5784, 0.0427], ["C", "2a", 0.2654, 0.1534, 0.7751], ["C", "2a", 0.2658, 0.4456, 0.9448], ["C", "2a", 0.3271, 0.7506, 0.0468], ["C", "2a", 0.341, 0.4752, 0.8469], ["C", "2a", 0.3418, 0.3167, 0.7609], ["C", "2a", 0.4006, 0.7891, 0.9507], ["C", "2a", 0.4068, 0.659, 0.8547], ["C", "2a", 0.422, 0.3139, 0.6575], ["H", "2a", 0.0153, 0.2846, 0.0459], ["H", "2a", 0.0444, 0.471, 0.4136], ["H", "2a", 0.0713, 0.3999, 0.7225], ["H", "2a", 0.0872, 0.5903, 0.1367], ["H", "2a", 0.1297, 0.7436, 0.6946], ["H", "2a", 0.1343, -0.0038, 0.8763], ["H", "2a", 0.1578, 0.1775, 0.14], ["H", "2a", 0.1633, 0.7847, 0.3552], ["H", "2a", 0.2321, 0.4809, 0.2257], ["H", "2a", 0.2677, 0.035, 0.7091], ["H", "2a", 0.2565, 0.5679, 0.5525], ["H", "2a", 0.3246, 0.8586, 0.1198], ["H", "2a", 0.3388, 0.0104, 0.4599], ["H", "2a", 0.4415, 0.1641, 0.6333], ["H", "2a", 0.4517, 0.927, 0.9503], ["H", "2a", 0.4793, 0.8823, 0.3142], ["P", "2a", 0.3388, 0.4299, 0.5055], ["Br", "2a", 0.4951, 0.2555, 0.2689]], "relaxed_in": "r²SCAN+rVV10", "starting_structure": "a measured one from the Crystallography Open Database"}, "ground_state": {"method": "r²SCAN+rVV10", "program": "our DFT code", "energy_above_hull_meV_per_atom": 184, "magnetic_order": "none"}, "notes_on_the_results": {"notes": ["Part of C 2p lies far down, among the s bands, which pull its lower mark down to −11.8 eV, and can pull its centre too, which comes out at −5.61 eV, so neither is given as a value.", "Part of P 3p lies far down, among the s bands, which pull its lower mark down to −8.6 eV, so that isn't given as a value."]}, "run_times": {"this_property": ["Our DFT code, r²SCAN+rVV10 single point with density of states (74 atoms, 36 k-points, 288-point k-mesh for the density of states): 3.3 min on 16 vCPUs (AMD EPYC)."]}}